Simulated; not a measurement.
{"formula": "Pb3O(BO3)F", "space_group": "Pbcm", "property": "Bader charges", "method": {"name": "r²SCAN+rVV10, with Bader's analysis of the density", "program": "our DFT code", "known_error": "In our tests on over 100 crystals, our DFT code's and VASP's mean charges of an element differed by 0.01 e in the median, and by about 0.3 e at most, in perchlorates, where our DFT code's match a calculation with all the electrons."}, "notes": ["Sites are numbered by element in the order of the structure's list, and are given only where an element's atoms differ by 0.05 e or more.", "A Bader charge is not an oxidation state: in a salt it's usually smaller, and in an alloy it also counts how the atoms share the space.", "Our own script averages the atoms' charges, and gives any maximum of the density on a bond between two like atoms of a non-metal or metalloid to those atoms.", "The values leave out spin–orbit coupling.", "The remaining notes are on the crystal's structure and ground state.", "The gap in r²SCAN+rVV10 is typically 20 to 30% too narrow, by our tests.", "With spin–orbit coupling a gap in r²SCAN+rVV10 is usually too narrow, so it needn't be nearer the real one than the gap without."], "caution": "The crystal's structure or ground state is in some doubt; see the notes after the results.", "structure": {"cell": {"a": 7.541, "b": 6.449, "c": 11.978}, "sites": [["Pb", "4d", 0.1105, 0.0579, 0.25], ["Pb", "8e", 0.3349, 0.5326, 0.1052], ["B", "4c", 0.0237, 0.25, 0], ["O", "4c", 0.2066, 0.25, 0], ["O", "4d", 0.1907, 0.418, 0.25], ["O", "8e", 0.0671, 0.7047, 0.097], ["F", "4d", 0.4324, 0.7978, 0.25]], "relaxed_in": "r²SCAN+rVV10", "starting_structure": "a calculated one from the Materials Project"}, "values": {"mean_charges_e": {"Pb": 1.38, "B": 2.4, "O": -1.42, "F": -0.83}, "charges_of_unlike_sites_e": {"Pb1": 1.43, "Pb2": 1.35, "O1": -1.51, "O2": -1.2, "O3": -1.49}, "mean_basin_volumes_Å3": {"Pb": 23.7, "B": 1.6, "O": 14.3, "F": 15.6}}, "ground_state": {"method": "r²SCAN+rVV10", "program": "our DFT code", "energy_above_hull_meV_per_atom": 4, "magnetic_order": "none"}, "notes_on_the_results": {"notes": ["The remaining notes are on the crystal's structure and ground state.", "The ground state's band edges weren't searched for again with spin–orbit coupling, so its gap with that may be too wide."]}, "run_times": {"this_property": ["Our DFT code, r²SCAN+rVV10 single point with Bader charges (36 atoms, 90 k-points): 35 s on 16 vCPUs (AMD EPYC)."]}}